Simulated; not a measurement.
{"formula": "Zr2Co2Pt", "space_group": "P4/mbm", "property": "orbital make-up of the electronic states", "method": {"name": "r²SCAN, with Löwdin's projections of the states", "program": "our DFT code", "known_error": "In our tests on 61 crystals, our DFT code and VASP agreed within 0.05 eV on a centre and 1 point on a share nine times in ten, but another choice of orbitals often changes a share by 10 to 60% of itself, and typically moves a centre by 0.1 eV, or by 0.3 for an early metal's d and 0.7 for a metal's p."}, "notes": ["Our DFT code projects the states on free atoms' orbitals, made orthogonal by Löwdin's method, and our own script averages over energy, so counts and shares are approximate.", "A shell's centre is the mean energy of the middle 80% of its filled states, over all its element's atoms, and its marks are the means around their 10% and 90% points. Its count includes its share of the bonds, so a formally empty shell has one too.", "Energies are from the Fermi level, and states are counted down to −12 eV, or −17 for Zr 4d. A shell may have gaps between its marks, so its centre is a mean and needn't be a level. Weight in a distant band can pull a mark far out, and the centre too.", "Densities of states are of both spins, and are converged to about 5%, except beside narrow peaks and in dips. Those at the Fermi level are averaged over about 0.1 eV, so beside a steep edge they take in its tail.", "The rest of the states lies in shells that aren't named, such as most elements' outer s, or in no orbital, as between the atoms. Most metals' empty p shells aren't projected on, so their neighbours' counts and shares take in part of that weight.", "These states are calculated without spin–orbit coupling, which would split Pt 5d.", "The remaining notes are on the crystal's structure and ground state.", "r²SCAN puts the magnetic metals Cr, Fe and Co too low in energy beside many of their compounds, so one that has been made can seem unstable, most of all where that element is among its competing phases.", "r²SCAN can give a metal moments that are too large, or that the real one lacks, and can choose the wrong order."], "values": {"filled_shells": {"Zr 4d": {"electrons_per_atom": 3.1, "centre_eV": -2.57, "lower_mark_eV": -4.8, "upper_mark_eV": -0.5}, "Co 3d": {"electrons_per_atom": 7.8, "centre_eV": -2.16, "lower_mark_eV": -3.8, "upper_mark_eV": -0.8}, "Pt 5d": {"electrons_per_atom": 8.9, "centre_eV": -3.52, "lower_mark_eV": -4.7, "upper_mark_eV": -1.5}}, "states_at_the_fermi_level_per_eV_per_atom": 0.64, "mean_states_per_eV_per_atom_in_ranges_from_the_fermi_level": {"−1.5 to 0 eV": 1.01, "−0.3 to 0 eV": 0.62, "0 to 0.3 eV": 0.68, "0 to 1.5 eV": 0.8}, "shares_at_the_fermi_level_percent": {"Zr 4d": 46, "Co 3d": 29, "Pt 5d": 5, "the rest": 20}, "states_at_the_fermi_level_per_eV_per_atom_of_its_element": {"Zr 4d": 0.74, "Co 3d": 0.46, "Pt 5d": 0.17}}, "structure": {"cell": {"a": 6.87, "c": 3.357}, "sites": [["Zr", "4g", 0.1818, 0.6818, 0], ["Co", "4h", 0.3807, 0.8807, 0.5], ["Pt", "2b", 0, 0, 0.5]], "relaxed_in": "r²SCAN", "starting_structure": "a calculated one from the Open Quantum Materials Database"}, "ground_state": {"method": "r²SCAN", "program": "our DFT code", "energy_above_hull_meV_per_atom": 105, "magnetic_order": "ferromagnetic"}, "notes_on_the_results": {"notes": ["Within 1.5 eV of the Fermi level the density of states, per eV and atom and averaged over about 0.1 eV, is highest (1.68) at the lower end of that range. Within 1.5 eV of the Fermi level it is lowest (0.56) at +0.55 eV."]}, "run_times": {"this_property": ["Our DFT code, r²SCAN single point with density of states (10 atoms, 275 k-points, 2,000-point k-mesh for the density of states, spin-polarised): 36 s on 16 vCPUs (AMD EPYC)."]}}